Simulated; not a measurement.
{"formula": "LaAcO2(O2)", "space_group": "Cm", "property": "spin–orbit splittings at the band edges", "method": {"name": "r²SCAN with spin–orbit coupling", "program": "dft", "known_error": "In our tests on 11 semiconductors with no atom heavier than tellurium, r²SCAN's split-off energies were typically 5% under the measured ones (in Carrier and Wei, arXiv:cond-mat/0403409), while its gaps are usually too narrow, and its spin splittings have had only one test against measurement (Sakano et al., arXiv:1205.3005)."}, "notes": ["The bands, and so the gap, were made self-consistent with spin–orbit coupling, with no atom moved.", "Coordinates of k are in the reciprocal axes of the conventional cell.", "The remaining notes are on the crystal's structure and ground state.", "The gap in r²SCAN is typically 20 to 30% too narrow, by our tests."], "values": {"r²SCAN_gap_without_the_coupling_eV": 3.85, "r²SCAN_gap_with_the_coupling_eV": 3.82, "valence_top_at": "near k = (0.74, 0.01, −0.59)", "conduction_bottom_at": "near k = (0.15, 0, −0.34)", "valence_spin_splitting_meV": 11, "conduction_spin_splitting_meV": 8}, "structure": {"cell": {"a": 6.935, "b": 4.206, "c": 6.79, "beta": 97.61}, "sites": [["La", "2a", 0, 0, 0], ["Ac", "2a", 0.4005, 0, 0.4638], ["O", "2a", 0.0447, 0, 0.3603], ["O", "2a", 0.3527, 0, 0.0852], ["O", "2a", 0.6299, 0, 0.81], ["O", "2a", 0.7724, 0, 0.6644]], "relaxed_in": "r²SCAN", "starting_structure": "a calculated one from the Alexandria database"}, "ground_state": {"method": "r²SCAN", "program": "dft", "energy_above_hull_meV_per_atom": 8, "magnetic_order": "none"}, "notes_on_the_results": {"notes": ["Without the coupling, neither edge is a threefold level that lies clear of the other bands, so no split-off energy is given.", "Spins at the valence edge: the band's two branches lie 11 meV apart. The edge is a valley away from the k-points at which time reversal makes them meet, so it has no linear coefficient. Of such points the band comes nearest to the edge at the zone-boundary point k = (1, 0, −0.5), 29 meV lower, near which its branches part by 2αk, with α of 0.19 eV Å along [0 1 0], 0.06 along [3 0 1], and next to nothing at right angles to both.", "Spins at the conduction edge: the band's two branches lie 8.2 meV apart. The edge is a valley away from the k-points at which time reversal makes them meet, so it has no linear coefficient. Of such points the band comes nearest to the edge at the zone-boundary point k = (0, 0, 0.5), 18 meV higher, near which its branches part by 2αk, with α of 0.07 eV Å along [0 1 0], 0.05 roughly along [1 0 0], and next to nothing at right angles to both."]}, "run_times": {"this_property": ["r²SCAN+SOC single point with band energies (6 atoms, 96 k-points, with a search for the band edges over many further k-points): 50 s on 16 vCPUs (AMD EPYC)."]}}